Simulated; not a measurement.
{"formula": "Ti2Mn3Co", "space_group": "R-3m", "property": "optical response and colour of a metal", "method": {"name": "r²SCAN", "program": "dft", "known_error": "In our tests on 21 metals, its reflectance near 633 nm missed the measured one by 4 percentage points in the median, but by 19 to 28 in copper, TiN and AuAl₂, and in an earlier test by 38 in VN."}, "notes": ["The spectrum is that of independent particles, without local fields or spin–orbit coupling. The free electrons' damping isn't calculated, but taken as 0.1 eV. The transitions between bands are smeared by 0.1 eV, and their lifetimes, which would smooth peaks and dips, are left out.", "A reflectance is a flat surface's at normal incidence, and the colour is that of its mirror reflection in daylight. They and ε are means over polarisations. The film is free-standing and has that mean ε, and the sunlight is AM1.5G. The sphere is far smaller than the wavelength, and a value for a range is a mean over photon energy.", "These are the figures of the magnetic order that is given, and can change much with that order. The plasma energy and colour can be far off if the moments are false.", "The lowest plasmon is taken as the first energy at which ε₁ rises through zero with an ε₂ under 2, or under 5 if that zero is sharp. The strongest peak of energy loss can lie far higher. Over 8 eV ε₁ often grazes zero, so the plasmon can be many eV wide, and another zero could have counted. Its energy hasn't been tested against measurement.", "The remaining notes are on the crystal's structure and ground state.", "r²SCAN puts the magnetic metals Cr, Fe and Co too low in energy beside many of their compounds, so one that has been made can seem unstable, most of all where that element is among its competing phases.", "r²SCAN can give a metal moments that are too large, or that the real one lacks, and can choose the wrong order.", "r²SCAN's large moments on Mn made several metals' volumes over 5% too large in our tests."], "structure": {"cell": {"a": 5.04, "c": 11.57}, "sites": [["Ti", "6c", 0, 0, 0.3756], ["Mn", "9d", 0.5, 0, 0.5], ["Co", "3a", 0, 0, 0]], "relaxed_in": "r²SCAN", "starting_structure": "a calculated one from the Alexandria database"}, "values": {"unscreened_plasma_energy_of_free_electrons_eV": 3.37, "least_unscreened_plasma_energy_over_polarisations_eV": 3.27, "polarisation_of_plasmon_and_onset": "none, as they are those of the mean ε", "lowest_plasmon_eV": 9.39, "interband_onset_eV": null, "reflectance_percent": {"450 nm": 53, "550 nm": 55, "633 nm": 59, "650 nm": 59}, "permittivity_at_633_nm": {"ε1": -2.0, "ε2": 25}, "interband_ε2": {"0.5 eV": 73, "0.75 eV": 61, "1 eV": 38, "1.25 eV": 27, "1.5 eV": 25, "2 eV": 24, "3 eV": 15, "5 eV": 9.0}, "plasmonic_quality_−ε1/ε2_at_633_nm": 0.08, "colour_CIELAB": {"L*": 79, "a*": 1, "b*": 3, "C*": 3}, "sunlight_absorbed_by_an_opaque_piece_percent": 41, "daylight_through_a_10_nm_film_percent": 20, "width_of_hyperbolic_range_eV": 0.0, "absorption_of_a_small_sphere_in_water_um2_per_um3": {"400 to 700 nm": 14, "700 to 1350 nm": 4.7}, "mean_interband_ε2_from_800_to_2500_nm": 42}, "ground_state": {"method": "r²SCAN", "program": "dft", "energy_above_hull_meV_per_atom": 34, "magnetic_order": "ferrimagnetic"}, "notes_on_the_results": {"notes": ["The free electrons' plasma energy is 3.37 eV (3.3 across c and 3.6 along c). The mean ε₁ first rises through zero at 1.33 eV, but with an ε₂ of 24 that is too damped to count as a plasmon. The lowest zero that is sharp, or has little loss, is the plasmon at 9.39 eV.", "The mean ε₂ of the transitions between bands is already over 1 at 0.3 eV, the lowest energy that is looked at, so no onset is given. A clear window, in which it stays under 1 just above the plasmon, is looked for only where the plasmon lies under 5 eV.", "The absorption of a small sphere of it in water has no strong, clear peak between 0.5 and 5 eV, but rises to 54 μm² per μm³ by 5 eV. The sphere's plasmon needs ε₁ near −3.5 and a small ε₂.", "From 3.38 eV to 3.72 eV, ε₁ is negative for one polarisation and positive for another, and that is the widest of several such stretches. But to count as hyperbolic it has to be larger in size than ε₂ in both, and no such range is 0.05 eV wide. Within that stretch it comes nearest at 3.56 eV, where ε is 0.87 + 15i across c and −2.0 + 14i along c."]}, "run_times": {"this_property": ["r²SCAN single point with independent-particle optics (6 atoms, 10×10×10 k-mesh, 104 bands, k·p interpolation between the k-points, spin-polarised): 2.2 min on 4 vCPUs (AMD EPYC)."]}}